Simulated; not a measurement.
{"formula": "IrPTe", "space_group": "Pbca", "property": "point defect", "of": {"defect": "P vacancy"}, "method": {"name": "r²SCAN supercell at one k-point, searched from several starting structures in PBEsol, corrected for its size, and set against HSE06's band edges", "program": "VASP 6.6.1, with our DFT code for the band edges and the permittivity, and pydefect 0.10.1 for the correction"}, "notes": ["Charges from +3 to −3 were calculated, in a supercell of 96 atoms whose images lie 12.2 Å apart. There, at one mean-value k-point, away from Γ, VASP relaxed 23 defect structures with PBEsol, and then, with r²SCAN, the best at each charge that the defect held. A relaxation stops, often at its first step in the second functional, once it is predicted to gain under 4 meV more in the first or 8 meV in the second, and that gain is counted. One that runs out of steps may have up to 50 meV left. The size correction (after Kumagai and Oba) uses a static permittivity of 20 to 24 by axis.", "This method has missed carriers that trap themselves on low-spin Co in its oxides, so it may miss one on Ir here, and a level near a band edge may in truth be deeper.", "The remaining notes are on the crystal's structure and ground state.", "A real form can lie above another if it is made at high pressure or temperature. DFT can also misrank two forms, as r²SCAN puts rutile above anatase, and hcp Co above bcc."], "caution": "Some of these results are doubtful; see the notes after them.", "values": {"host_band_gap_eV": 1.53, "stable_charges": [1, 0], "further_charges_may_be_stable": true, "transition_levels": [{"charges": "+1/0", "above_valence_band_eV": 0.96, "below_conduction_band_eV": 0.57}], "formation_energy_with_fermi_level_at_valence_band_top_eV": {"+1": 0.93, "0": 1.89, "-3": 6.7}, "formation_energy_with_fermi_level_in_mid_gap_eV": 1.7, "growth_for_these_energies": {"favours_the_defect": "most", "chemical_potentials_from_elements_at_0_K_eV": {"P": -1.18}, "in_equilibrium_with": ["the phases into which the crystal would decompose, in its place", "solid IrP₂ from the Materials Project", "solid Ir₂P from the Materials Project"]}, "opposite_growth": {"chemical_potentials_from_elements_at_0_K_eV": {"P": -0.89}, "in_equilibrium_with": ["the phases into which the crystal would decompose, in its place", "solid IrP₂ from the Materials Project", "solid IrTe₂ from the Materials Project", "solid IrTe₃ (structure by analogy)"], "adds_to_formation_energy_eV": 0.29}, "unpaired_electrons": {"+1": 0, "0": 1}, "capture_of_a_carrier": {"charge_before": 0, "captures": "hole", "zero_phonon_line_eV": 0.96, "relaxation_energy_eV": 0.06, "mean_phonon_energy_meV": null, "huang_rhys_factor": null, "classical_barrier_to_nonradiative_capture_eV": null, "emission_peak_if_radiative_eV": 0.9, "emission_width_at_300_K_eV": 0.13}}, "structure": {"cell": {"a": 6.069, "b": 6.089, "c": 12.305}, "sites": [["Ir", "8c", 0.0209, 0.174, 0.1418], ["P", "8c", 0.123, 0.5455, 0.1898], ["Te", "8c", 0.1197, 0.2112, 0.9271]], "relaxed_in": "r²SCAN", "starting_structure": "a calculated one from the Materials Project"}, "ground_state": {"method": "r²SCAN", "program": "our DFT code", "energy_above_hull_meV_per_atom": 36, "magnetic_order": "none"}, "notes_on_the_results": {"notes": ["Aligned by the mean electrostatic potential, HSE06's valence-band top lies 0.38 eV below r²SCAN's, and its conduction-band bottom 0.10 eV above r²SCAN's, whose gap is 1.05 eV with the supercell's settings. These values leave out spin–orbit coupling, which hardly changes the ground state's gap. Unless it is said below, a deep level stays put while those edges move, so its depth changes by that edge's shift.", "It isn't clear whether one of its orbitals shifts with a band edge from r²SCAN to HSE06, which leaves its acceptor level (between 1.17 and 1.53 eV above the valence-band top) unsettled.", "At a charge of +1, one Te atom nearby moves 2.0 Å, into the empty site, and then has 3 Ir at 2.62 to 2.73 Å. At a charge of 0, with one unpaired electron and 32% of the atoms' spin on two Ir, one Te atom nearby moves 2.0 Å, into the empty site, and then has 3 Ir at 2.62 to 2.69 Å.", "These energies put the crystal 36 meV per atom above its competing phases of other formulas, so it is taken as level with them, which narrows the chemical potentials' range or fixes them.", "At a charge of 0 the defect can capture a hole from the valence-band top, which frees 0.96 eV. The atoms then move, by 1.2 amu^½ Å in mass-weighted distance, and give 0.06 eV to phonons, so the emission peaks at 0.90 eV. They relax too little within the cell for the phonons' energy to be told from noise, but by a classical estimate the band is 0.13 eV wide at half its height at 300 K. As it came, that energy is 28 meV, for a Huang–Rhys factor of 2.2, which is only for information. The two states' parabolas cross 3.2 eV up, which is the classical barrier to capture without light. Any error in HSE06's gap passes into these energies. With so little relaxation the barrier can't be told from noise either. In our tests in GaN, this method's emission peaks were 0.15 to 0.9 eV too low.", "These further numbers aren't settled. States at a charge of −1 and −2 aren't counted, since a carrier is too loosely held for this method to be trusted on its energy. If they are counted, then by r²SCAN's own states, at +1, 0, −1, −2 and −3, (0/−1) lies 0.15 eV below the conduction-band bottom, and (−1/−2) lies 0.06 eV below the conduction-band bottom. A carrier in a wide orbital is counted from its band edge there, and moves with it from r²SCAN to HSE06. The energy of so spread an electron depends on the cell. At its one k-point, the perfect crystal's lowest empty level lies 0.27 eV above the conduction-band bottom.", "At a charge of −3, where it isn't stable, the last carriers may be the band's own, which only so small a cell holds near the defect. At a charge of +1 and 0 it has in effect become Te on P's site beside a vacancy of Te. No barrier to that change was calculated, so a plain vacancy may persist, with other levels. Only the nearest neighbours are listed, so longer bonds may be left out.", "The remaining notes are on the crystal's structure and ground state.", "Another structure of this formula, one built by analogy with a form of IrAsTe, in space group P2_13, lies 28 meV per atom below the crystal.", "Without spin–orbit coupling, a narrow gap in r²SCAN of a compound of Sb, Te, Hg or Tl can be too wide as well as too narrow."], "on_the_method": {"known_error": "This sort of defect wasn't checked systematically, but donors' levels deeper than 0.1 eV were 0.4 eV from measured ones on average, and anion vacancies' 0.6 eV; formation energies were 0.5 eV off for Schottky and Frenkel pairs, nearly all in halides, and a like calculation of neutral oxygen vacancies was 0.8 eV off."}}, "run_times": {"this_property": ["Our DFT code, r²SCAN single point (24 atoms, 24 k-points): 15 s on 4 vCPUs (AMD EPYC).", "Our DFT code, HSE06 single point with band energies (24 atoms, 75 k-points, bands at 4 k-points): 6.2 min on 32 vCPUs (AMD EPYC).", "Our DFT code, r²SCAN single point with band energies (24 atoms, 75 k-points, bands at 4 k-points): 10 s on 16 vCPUs (AMD EPYC).", "Our DFT code, r²SCAN DFPT Γ-point phonons, permittivity and Born charges with their ground state (24 atoms, 48 k-points, further k-points of its own for the field's response): 3.3 min on 16 vCPUs (AMD EPYC).", "pydefect, finite-size charge corrections, 29 runs: 2 to 3 s each on 4 vCPUs, summing to 71 s.", "Its runs, timed or not, include those on the perfect crystal, and any on an element, but not those behind its hull of competing phases."]}}